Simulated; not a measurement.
{"formula": "Cs5S2F", "space_group": "C2/c", "property": "electric field gradients and quadrupole couplings", "method": {"name": "r²SCAN+rVV10", "program": "dft", "known_error": "In our tests on 74 crystals, 83 quadrupole couplings of various elements lay typically 10% from the measured ones, and within 25% four times in five, though small ones can be far off."}, "notes": ["The gradients are for atoms at rest. Vzz is the tensor's principal value of largest size. A coupling is the size of eQVzz/h, for the isotope's tabulated quadrupole moment Q (Stone, IAEA, INDC(NDS)-0833, 2021). A site's number counts its element's sites in the structure's order.", "The remaining notes are on the crystal's structure and ground state.", "The gap in r²SCAN+rVV10 is typically 20 to 30% too narrow, by our tests."], "caution": "Some of these results are doubtful; see the notes after them.", "structure": {"cell": {"a": 17.999, "b": 8.202, "c": 7.936, "beta": 92.74}, "sites": [["Cs", "4e", 0, 0.0276, 0.25], ["Cs", "8f", 0.091, 0.3529, 0.9631], ["Cs", "8f", 0.2284, 0.0447, 0.2937], ["S", "8f", 0.106, 0.2457, 0.5364], ["F", "4c", 0.25, 0.25, 0]], "relaxed_in": "r²SCAN+rVV10", "starting_structure": "a calculated one from the Alexandria database"}, "values": {"sites": {"Cs1": {"Vzz_1e21_V_per_m2": 4.29, "asymmetry": 0.13, "isotope": "133Cs", "quadrupole_coupling_size_MHz": 0.356, "highest_NQR_line_MHz": 0.076}, "Cs2": {"Vzz_1e21_V_per_m2": 7.94, "asymmetry": 0.29, "isotope": "133Cs", "quadrupole_coupling_size_MHz": 0.659, "highest_NQR_line_MHz": 0.14}, "Cs3": {"Vzz_1e21_V_per_m2": -6.84, "asymmetry": 0.93, "isotope": "133Cs", "quadrupole_coupling_size_MHz": 0.567, "highest_NQR_line_MHz": 0.11}, "S": {"Vzz_1e21_V_per_m2": 1.18, "asymmetry": 0.4, "Vzz_axis": "at 47° to its shortest bond (to Cs)", "isotope": "33S", "quadrupole_coupling_size_MHz": 1.98, "highest_NQR_line_MHz": 1.02}, "F": {"Vzz_1e21_V_per_m2": 0.63, "asymmetry": 0.46}}}, "ground_state": {"method": "r²SCAN+rVV10", "program": "dft", "energy_above_hull_meV_per_atom": 11, "magnetic_order": "none"}, "notes_on_the_results": {"notes": ["By Löwdin's projections, S's p orbital along the axis of Vzz holds 1.59 electrons, and the two across it 1.59 each on average. These counts move charge from anions to cations, so they compare only between sites with like neighbours, and to about 0.03 electron. In our tests an imbalance of under 0.2 electron followed the gradient poorly.", "Where the asymmetry is near 1, Vzz's sign and axis say little."]}, "run_times": {"this_property": ["r²SCAN+rVV10 single point with electric field gradients (16 atoms, 70 k-points): 28 s on 16 vCPUs (Intel Xeon).", "r²SCAN+rVV10 single point (16 atoms, 70 k-points): 24 s on 16 vCPUs (Intel Xeon).", "Together these used 14 vCPU-minutes."]}}